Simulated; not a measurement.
{"formula": "MgZr2Ir9", "space_group": "P4/mmm", "property": "Bader charges", "method": {"name": "r²SCAN, with Bader's analysis of the density", "program": "our DFT code", "known_error": "In our tests on over 100 crystals, our DFT code's and VASP's mean charges of an element differed by 0.01 e in the median, and by about 0.3 e at most, in perchlorates, where our DFT code's match a calculation with all the electrons."}, "notes": ["Sites are numbered by element in the order of the structure's list, and are given only where an element's atoms differ by 0.05 e or more.", "A Bader charge is not an oxidation state: in a salt it's usually smaller, and in an alloy it also counts how the atoms share the space.", "Our own script averages the atoms' charges, and gives any maximum of the density on a bond between two like atoms of a non-metal or metalloid to those atoms.", "Electrons between the atoms, as in an electride, count as an atom's unless the density has a maximum there.", "The values leave out spin–orbit coupling."], "caution": "The crystal's structure or ground state is in some doubt; see the notes after the results.", "structure": {"cell": {"a": 3.945, "c": 11.689}, "sites": [["Mg", "1a", 0, 0, 0], ["Zr", "2g", 0, 0, 0.3292], ["Ir", "1c", 0.5, 0.5, 0], ["Ir", "2e", 0, 0.5, 0.5], ["Ir", "2h", 0.5, 0.5, 0.3324], ["Ir", "4i", 0, 0.5, 0.1612]], "relaxed_in": "r²SCAN", "starting_structure": "a calculated one from the Alexandria database"}, "values": {"mean_charges_e": {"Mg": 1.65, "Zr": 1.86, "Ir": -0.6}, "charges_of_unlike_sites_e": {"Ir1": -0.54, "Ir2": -0.6, "Ir3": -0.6, "Ir4": -0.61}, "mean_basin_volumes_Å3": {"Mg": 4.7, "Zr": 10.8, "Ir": 17.3}}, "ground_state": {"method": "r²SCAN", "program": "our DFT code", "energy_above_hull_meV_per_atom": 56, "magnetic_order": "antiferromagnetic"}, "notes_on_the_results": {"notes": ["The remaining notes are on the crystal's structure and ground state.", "DFT often gives a metal weak moments that the real one lacks, so this one's may not be real.", "The moments vanish in a run with spin–orbit coupling, so the magnetic order that is given may exist only without it."]}, "run_times": {"this_property": ["Our DFT code, r²SCAN single point with Bader charges (24 atoms, 324 k-points, spin-polarised): 45 s on 16 vCPUs (AMD EPYC)."]}}